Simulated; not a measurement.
{"guest": "I", "face": "θ-CuAl₂(001)", "about": "I in place of Cu, from the face inwards. That bears on whether it gathers at the face of a growing film of CuAl2, or is buried in it. The face was cut from the crystal with a = 6.04, c = 4.87 Å, with Al outermost.", "method": "Plane-wave PAW DFT in VASP 6.6.1, with its usual datasets at 450 eV. rev-vdW-DF2 made the structures, from the proposals of the learned potential PET-MAD. RPBE, BEEF-vdW and r²SCAN+rVV10 are single points on those, with all lengths scaled to each one's own lattice. The face is an ideal one, in a small cell with no other defect, and energies are electronic unless they say otherwise. The slab is Al48Cu20, 11.9 Å thick with its lowest 24 atoms held, in a cell of 0.73 nm² by 25.7 Å. Its k-mesh is 3×3 for structures and 4×4 shifted for energies, which are extrapolated from a Gaussian smearing of 0.2 eV, and have a dipole correction. The slab's runs have no spin, and each state was tested for a magnet from one start in rev-vdW-DF2. Against rev-vdW-DF2's, lengths are +1.1% in RPBE, +0.4% in BEEF-vdW, -1.1% in r²SCAN+rVV10. The guest is counted from HI less ½ H2, in the gas, and the atom that it replaces from solid Cu, which needn't be in equilibrium with this compound.", "search": "One Cu atom was replaced in each of 2 of its planes. At each site, PET-MAD relaxed 32 starts up to 1.5 Å off the site, and DFT the lowest one or two that stayed within 2.4 Å of it and left the other atoms on theirs. Any structure in which whole planes of the film had slid was set aside, even if lower, since these values are for the unfaulted film. The guest may be lower between the atoms, on top of the face, or where a neighbour has filled the site, none of which is sought here, and nor is any barrier.", "known_errors": ["Our check against measurements, mostly quoted ones, had only lone atoms in pure metals, with no halogen and only two on a lattice site. It added the interstitials' zero-point energies. For the deepest H's energy against the enthalpy of solution in the bulk, in 14 cases (H), rev-vdW-DF2 was off by a mean 0.11 eV (24% of their mean size), and by 21% in the changes between them, which met our mark. The first figure is 42% in RPBE, 52% in BEEF-vdW and 23% in r²SCAN+rVV10. For the face's state against the deepest, beside the enthalpy of segregation, in 15 cases (C, S, Si and H), rev-vdW-DF2 was off by a mean 0.29 eV (23% of their mean size), and by 56% in the changes between them, which missed our mark. The first figure is 25% in RPBE, 25% in BEEF-vdW and 30% in r²SCAN+rVV10. Those on a lattice site were off by 0.70 eV (50%) and 0.75 eV (79%), against measurements that we had marked beforehand as weak.", "In random samples, the differences between a case's states and tops moved by a mean 0.01 eV (1% of their mean size) and at most 0.10 eV, in 174 cases, with two more k-points each way in rev-vdW-DF2. Lone atoms' formation energies then moved by a mean 0.01 eV (1% of their mean size) and at most 0.14 eV, in 171 cases. The Bader charges' grid wasn't tested.", "Our DFT code, a second code with its own datasets, differed on the energies between states and tops by a mean 0.02 eV (1% of their mean size) and at most 0.14 eV, in 122 cases, and in r²SCAN+rVV10 by a mean 0.02 eV (1% of their mean size) and at most 0.15 eV, in 122 cases. It didn't repeat the formation energies.", "On lattice sites, a larger slab moved those differences in rev-vdW-DF2 by a mean 0.11 eV (13% of their mean size) and at most 0.53 eV, in 18 cases, and the formation energies by a mean 0.09 eV (5% of their mean size) and at most 0.59 eV, in 20 cases.", "Between the atoms, a larger slab moved those differences in rev-vdW-DF2 by a mean 0.08 eV (4% of their mean size) and at most 0.37 eV, in 9 cases, and the formation energies by a mean 0.05 eV (4% of their mean size) and at most 0.20 eV, in 9 cases.", "With three times the starts, on the same potential, 1 of 119 states and 1 of 15 tops were new or over 0.05 eV lower."], "sites": [{"site_under_the_outermost_atoms_Å": 1.0, "outcome": "No minimum was found with the guest on that site. DFT's starts ended 2 with the guest over 2.4 Å from the site."}, {"site_under_the_outermost_atoms_Å": 3.5, "outcome": "No minimum was found with the guest on that site. DFT's starts ended 2 with one of the film's atoms moved by over 1.5 Å."}], "run_times": ["rev-vdW-DF2 single points on a crystal at several volumes in VASP, 2 runs (1 to 6 atoms): 406 to 532 s each on 16 vCPUs (AMD EPYC).", "RPBE single points on a crystal at several volumes in VASP, 2 runs (1 to 6 atoms): 24 to 125 s each on 16 vCPUs (AMD EPYC).", "BEEF-vdW single points on a crystal at several volumes in VASP, 2 runs (1 to 6 atoms): 333 to 625 s each on 16 vCPUs (AMD EPYC).", "r²SCAN+rVV10 single points on a crystal at several volumes in VASP, 2 runs (1 to 6 atoms): 81 to 693 s each on 16 vCPUs (AMD EPYC).", "a search with the learned potential PET-MAD, 3 runs (68 atoms): 65 to 128 s each on 16 vCPUs (AMD EPYC, Intel Xeon).", "rev-vdW-DF2 relaxation of a slab in VASP, with the learned potential PET-MAD choosing the steps, 6 runs (68 atoms): 748 to 1,789 s each on 16 vCPUs (AMD EPYC, Intel Xeon).", "rev-vdW-DF2 single point on a slab in VASP, with Bader's charges by critic2 (68 atoms): 421 s on 16 vCPUs (AMD EPYC).", "RPBE, BEEF-vdW and r²SCAN+rVV10 single points on a slab in VASP (68 atoms): 2,288 s on 16 vCPUs (AMD EPYC).", "rev-vdW-DF2 test for spin in VASP (68 atoms): 2,000 s on 16 vCPUs (AMD EPYC).", "rev-vdW-DF2 relaxation of a molecule, and its single points in four functionals, in VASP, 2 runs (2 atoms): 132 to 291 s each on 16 vCPUs (AMD EPYC, Intel Xeon)."]}